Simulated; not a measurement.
{"formula": "Mg6ZnIn", "space_group": "P-6m2", "property": "orbital make-up of the electronic states", "method": {"name": "r²SCAN, with Löwdin's projections of the states", "program": "our DFT code", "known_error": "In our tests on 61 crystals, our DFT code and VASP agreed within 0.05 eV on a centre and 1 point on a share nine times in ten, but another choice of orbitals often changes a share by 10 to 60% of itself, and typically moves a centre by 0.1 eV, or by 0.3 for an early metal's d and 0.7 for a metal's p."}, "notes": ["Our DFT code projects the states on free atoms' orbitals, made orthogonal by Löwdin's method, and our own script averages over energy, so counts and shares are approximate.", "A shell's centre is the mean energy of the middle 80% of its filled states, over all its element's atoms, and its marks are the means around their 10% and 90% points. Its count includes its share of the bonds, so a formally empty shell has one too.", "In our tests against measurement (in arXiv:1505.05245 and arXiv:2007.11150), r²SCAN put the d states of Zn and Cd 1.6 to 3.2 eV too high.", "Energies are from the Fermi level, and states are counted down to −17 eV. A shell may have gaps between its marks, so its centre is a mean and needn't be a level. Weight in a distant band can pull a mark far out, and the centre too.", "Densities of states are of both spins, and are converged to about 5%, except beside narrow peaks and in dips. Those at the Fermi level are averaged over about 0.1 eV, so beside a steep edge they take in its tail.", "These states are calculated without spin–orbit coupling, which would split In 5p."], "caution": "Some of these results are doubtful; see the notes after them.", "values": {"filled_shells": {"Zn 3d": {"electrons_per_atom": 10.0, "centre_eV": -7.42, "lower_mark_eV": -7.5, "upper_mark_eV": -7.4}, "In 5s": {"electrons_per_atom": 1.7, "centre_eV": -5.97, "lower_mark_eV": -8.0, "upper_mark_eV": -2.0}, "In 5p": {"electrons_per_atom": 3.8, "centre_eV": -2.88, "lower_mark_eV": -5.4, "upper_mark_eV": -0.8}}, "states_at_the_fermi_level_per_eV_per_atom": 0.33, "mean_states_per_eV_per_atom_in_ranges_from_the_fermi_level": {"−1.5 to 0 eV": 0.32, "−0.3 to 0 eV": 0.3, "0 to 0.3 eV": 0.38, "0 to 1.5 eV": 0.39}, "shares_at_the_fermi_level_percent": {"In 5p": 16, "In 5s": 4, "the rest": 80}, "states_at_the_fermi_level_per_eV_per_atom_of_its_element": {"Zn 3d": 0.005, "In 5s": 0.096, "In 5p": 0.44}}, "structure": {"cell": {"a": 6.234, "c": 4.984}, "sites": [["Mg", "3j", 0.5007, 0.4993, 0], ["Mg", "3k", 0.8378, 0.1622, 0.5], ["Zn", "1a", 0, 0, 0], ["In", "1d", "1/3", "2/3", 0.5]], "relaxed_in": "r²SCAN", "starting_structure": "a calculated one from the Open Quantum Materials Database"}, "ground_state": {"method": "r²SCAN", "program": "our DFT code", "energy_above_hull_meV_per_atom": 25, "magnetic_order": "none"}, "notes_on_the_results": {"notes": ["Within 1.5 eV of the Fermi level the density of states, per eV and atom and averaged over about 0.1 eV, is highest (0.43) at +1.00 eV. Within 1.5 eV of the Fermi level it is lowest (0.29) at −0.35 eV.", "The rest of the states lies in shells that aren't named, such as most elements' outer s, or in no orbital, as between the atoms. At the Fermi level it is so large that the named shells are a poor description. Most metals' empty p shells aren't projected on, so their neighbours' counts and shares take in part of that weight."]}, "run_times": {"this_property": ["Our DFT code, r²SCAN single point with density of states (8 atoms, 7×7×7 k-mesh, 1,872-point k-mesh for the density of states): 25 s on 4 vCPUs (AMD EPYC)."]}}